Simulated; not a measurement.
{"formula": "Pd6In3Ga", "space_group": "P2_1/m", "property": "orbital make-up of the electronic states", "method": {"name": "r²SCAN, with Löwdin's projections of the states", "program": "our DFT code", "known_error": "In our tests on 61 crystals, our DFT code and VASP agreed within 0.05 eV on a centre and 1 point on a share nine times in ten, but another choice of orbitals often changes a share by 10 to 60% of itself, and typically moves a centre by 0.1 eV, or by 0.3 for an early metal's d and 0.7 for a metal's p."}, "notes": ["Our DFT code projects the states on free atoms' orbitals, made orthogonal by Löwdin's method, and our own script averages over energy, so counts and shares are approximate.", "A shell's centre is the mean energy of the middle 80% of its filled states, over all its element's atoms, and its marks are the means around their 10% and 90% points. Its count includes its share of the bonds, so a formally empty shell has one too.", "Energies are from the Fermi level, and states are counted down to −12 eV, or −17 for In 5s, In 5p, Ga 4s and Ga 4p. A shell may have gaps between its marks, so its centre is a mean and needn't be a level. Weight in a distant band can pull a mark far out, and the centre too.", "Densities of states are of both spins, and are converged to about 5%, except beside narrow peaks and in dips. Those at the Fermi level are averaged over about 0.1 eV, so beside a steep edge they take in its tail.", "The rest of the states lies in shells that aren't named, such as most elements' outer s, or in no orbital, as between the atoms. Most metals' empty p shells aren't projected on, so their neighbours' counts and shares take in part of that weight.", "These states are calculated without spin–orbit coupling, which would split In 5p."], "structure": {"cell": {"a": 7.705, "b": 4.579, "c": 9.823, "beta": 109.37}, "sites": [["Pd", "2e", 0.0387, 0.25, 0.4193], ["Pd", "2e", 0.2694, 0.25, 0.0059], ["Pd", "2e", 0.351, 0.25, 0.321], ["Pd", "2e", 0.4306, 0.25, 0.6347], ["Pd", "2e", 0.6477, 0.25, 0.1849], ["Pd", "2e", 0.8256, 0.25, 0.8214], ["In", "2e", 0.1305, 0.25, 0.7123], ["In", "2e", 0.7139, 0.25, 0.5125], ["In", "2e", 0.9758, 0.25, 0.1172], ["Ga", "2e", 0.5473, 0.25, 0.9056]], "relaxed_in": "r²SCAN", "starting_structure": "a calculated one from the Alexandria database"}, "values": {"filled_shells": {"Pd 4d": {"electrons_per_atom": 9.4, "centre_eV": -3.11, "lower_mark_eV": -4.8, "upper_mark_eV": -1.5}, "In 5s": {"electrons_per_atom": 1.0, "centre_eV": -6.58, "lower_mark_eV": -8.8, "upper_mark_eV": -2.1}, "In 5p": {"electrons_per_atom": 2.0, "centre_eV": -3.83, "lower_mark_eV": -7.5, "upper_mark_eV": -0.6}, "Ga 4s": {"electrons_per_atom": 1.1, "centre_eV": -7.32, "lower_mark_eV": -9.3, "upper_mark_eV": -2.4}, "Ga 4p": {"electrons_per_atom": 2.1, "centre_eV": -3.88, "lower_mark_eV": -7.2, "upper_mark_eV": -0.6}}, "states_at_the_fermi_level_per_eV_per_atom": 0.36, "mean_states_per_eV_per_atom_in_ranges_from_the_fermi_level": {"−1.5 to 0 eV": 0.5, "−0.3 to 0 eV": 0.38, "0 to 0.3 eV": 0.35, "0 to 1.5 eV": 0.31}, "shares_at_the_fermi_level_percent": {"Pd 4d": 44, "In 5p": 27, "Ga 4p": 10, "In 5s": 6, "Ga 4s": 2, "the rest": 10}, "states_at_the_fermi_level_per_eV_per_atom_of_its_element": {"Pd 4d": 0.27, "In 5s": 0.074, "In 5p": 0.33, "Ga 4s": 0.069, "Ga 4p": 0.37}}, "ground_state": {"method": "r²SCAN", "program": "our DFT code", "energy_above_hull_meV_per_atom": 50, "magnetic_order": "none"}, "notes_on_the_results": {"notes": ["Within 1.5 eV of the Fermi level the density of states, per eV and atom and averaged over about 0.1 eV, is highest (1.10) at the lower end of that range. Within 1.5 eV of the Fermi level it is lowest (0.26) at the upper end of that range."]}, "run_times": {"this_property": ["Our DFT code, r²SCAN single point with density of states (20 atoms, 160 k-points, 882-point k-mesh for the density of states): 2.1 min on 16 vCPUs (Intel Xeon)."]}}